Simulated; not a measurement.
{"formula": "MoGe2", "space_group": "Pnma", "property": "phonon-limited electrical resistivity", "method": {"name": "An attempt at harmonic phonons and their coupling to the electrons by linear response in r²SCAN, without spin–orbit coupling, and then at the Boltzmann equation, whose result our own script scales to the converged plasma energy", "program": "dft"}, "notes": ["The DFT code relaxed the crystal again in r²SCAN, where its volume is the same. Linear response gave its harmonic phonons and their coupling to the electrons, on a mesh that stands for a supercell 11 Å wide. The electrons' smearing of 0.4 eV, with which the phonons were calculated, can hide a weak charge-density wave. For the sums over the Fermi surface, the phonons and their coupling were interpolated onto a much denser mesh."], "caution": "Some of these results are doubtful; see the notes after them.", "values": {"resistivity_300K_microohm_cm": null}, "structure": {"cell": {"a": 6.349, "b": 3.462, "c": 8.575}, "sites": [["Mo", "4c", 0.2498, 0.25, 0.1711], ["Ge", "4c", 0.0632, 0.25, 0.8685], ["Ge", "4c", 0.1352, 0.25, 0.4597]], "relaxed_in": "r²SCAN", "starting_structure": "a measured one from the Crystallography Open Database"}, "ground_state": {"method": "r²SCAN", "program": "dft", "energy_above_hull_meV_per_atom": 0, "magnetic_order": "none"}, "notes_on_the_results": {"notes": ["No value is given. It is a semimetal or a poor metal, with a plasma energy of 1.3 eV in r²SCAN, whose few carriers depend too much on the functional and the mesh.", "The run's numbers follow all the same. They may be far off.", "By the Boltzmann equation, phonons give a perfect crystal 42.5 μΩ cm at 300 K, as the inverse of its mean conductivity. It is 45.7 along a, 43.5 along b and 38.9 along c.", "Carriers, in r²SCAN: a plasma energy of 1.30 eV, 0.10 states per eV per atom at the Fermi level, and a root mean square speed of 0.32 × 10⁶ m/s. The plasma energy is a root mean square over directions. It is 1.25 along a, 1.27 along b and 1.36 along c.", "Scattering: λ = 0.06, and λ_tr = 0.07 with each collision counted by how much it turns the current. Half of λ_tr comes from phonons under 25.0 meV. The lifetime, by Drude's formula, is 68.6 fs.", "In μΩ cm, the resistivity is 1207 λ_tr over the square of the plasma energy in eV, times 0.92 for how fully 300 K excites the phonons, and times 0.97 for the rest: the current favours the states that scatter least, and the bands change within kT of the Fermi level. With only the temperature and the phonons' excitation changed, as in Ziman's formula, it rises by 0.385% per K at 300 K, and falls to 4.7 μΩ cm at 77 K, where that formula errs high. Half of the resistivity at 77 K comes from phonons under 20.2 meV.", "The mean free path, weighted by the current, is 26.7 nm. A square wire 8 nm wide along b, the best of three directions at right angles, would have 151 μΩ cm, if its walls scatter every electron diffusely. Wires in other directions may differ: in our two tests on cubic metals, they gave up to 7% more in NiAl, and about twice as much in ReO₃.", "By Drude's formula, the resistivity is scaled from the plasma energy on the Fermi surface's mesh to the converged one. The mean free path isn't scaled, and its change with the mesh isn't given. With an eighth of the points on the mesh for the Fermi surface, the resistivity comes out 6% higher, and changes by up to 11% along single directions, and the wire's differs by 23%. That is usually mostly the coarser mesh's own error, and no error bar. The density of states on the mesh for the Fermi surface is 4% above the converged one, so λ is probably about as much too high. The figure that is given for the states at the Fermi level is the converged one, and not the mesh's. The phonons' own mesh wasn't refined. At q = (0, 0, 0.5), q = (0, 0.5, 0.5), q = (0.5, 0, 0.5) and q = (0.5, 0.5, 0.5) in the reciprocal axes of the cell that is given, where a distortion would double the primitive cell, the phonons are merely interpolated, so an instability there could be missed."], "on_the_method": {"known_error": "In our tests it gave 0.35 to 1.6 times the measured resistivities of 37 compounds, and typically 0.85 times. Those runs had passed the checks that this one failed."}}, "run_times": {"this_property": ["r²SCAN single point, 2 runs (12 atoms): 4 s (48 k-points) and 30 s (490 k-points) on 4 vCPUs.", "r²SCAN relaxation (12 atoms, 192 k-points, 3 steps): 16 s on 4 vCPUs (AMD EPYC 9R45).", "r²SCAN DFPT electron–phonon coupling with its ground state, Boltzmann resistivity and Eliashberg equations (12 atoms, 216 k-points, 8-point q-mesh, 4,096-point fine k- and q-mesh): 82 min on 60 vCPUs (Intel Xeon).", "Together these used 82 vCPU-hours."]}}